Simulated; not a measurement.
{"material": "amorphous SiO₂/largely crystalline HfO₂ with an oxide layer of Tc", "family": "dipole layers between amorphous silica and largely crystalline hafnia", "design": {"dopant": "Tc", "codopant": null, "share": 50}, "added_cations_1e14_per_cm2": {"Tc": 7.26}, "method": "Learned potentials made this structure. NEP89 quenched the two films, and PET-MAD relaxed them, and then, with every mass set to 25 u, melted the middle of the stack at 5000 K, held it at 3200 K for 4.5 ps, cooled it to 1400 K in 9 ps and then to 100 K, and relaxed it. r²SCAN at 500 eV (PAW, Γ point, dipole correction) then relaxed it for up to 12 steps, towards 0.12 eV/Å. Atoms tagged 0 stayed where the potentials put them, and those tagged 2 moved as one body. The undoped stacks' and crystalline oxides' values were calculated beforehand in the DFT code, with the same PAW files. A threshold shift is the vacuum step of a blank, which is the same stack with a layer of HfO₂, less this stack's. In trials with Tc alone, no chain of bonds joined the silica to the hafnia in 8 of 11 cells. The shift of such a cell is that of two separate faces with the oxide between them, and not of a bonded gate stack.", "check_against_measurements": "This method missed its check: for six elements, differences between mean shifts were 0.32 V off, where 0.25 was allowed and predicting no change gives 0.44. That supports a large change's direction, and not its size. The other quantities are unchecked. No measured shift was compared for Tc.", "limits": "There is no silicon channel, gate metal or fixed charge, and the layer was put at the interface by hand. The potentials have no explicit long-range electrostatics. PET-MAD's energies favour large dipoles more than r²SCAN's do, so it probably exaggerates differences between layers. The slab's free faces can set its gap. The melt's height is fixed by an assumed volume for each oxide, which the added thickness mostly repeats.", "note": "This is one small glass. Its step scatters from glass to glass by 0.6 to 1.2 V, depending on the layer, so only the mean of many is a prediction. A state's shares are as the DFT code divides it among the atoms, and another division would give other shares.", "zero_of_the_shifts": "The blank only adds HfO₂ to HfO₂, which should shift nothing, yet its vacuum step lies 0.26 ± 0.05 V from that of the stack with no layer, for an unknown cause. So the zero of these shifts is unsure by about that much, and those from the blank were mostly more negative than the measured ones.", "left_out_of_the_mean_because": "the gap was under 0.2 eV", "r2SCAN": {"vacuum_step_hafnia_less_silica_eV": 2.48, "slab_gap_eV": 0.036, "highest_filled_state_shares": {"Si": 0.0, "O": 0.36, "Hf": 0.04, "Tc": 0.6}, "lowest_empty_state_shares": {"Si": 0.12, "O": 0.54, "Hf": 0.01, "Tc": 0.33}, "threshold_shift_V": -4.501, "largest_force_left_eV_per_angstrom": 0.858, "dopants": {"Tc": {"effective_coordination_number": 3.95, "oxygen_bond_angstrom": 1.749, "share_of_its_oxygens_on_Si": 0.03, "share_of_its_oxygens_on_Hf": 0.51}}, "Si_O_Si_bridges": 47, "oxygens_on_one_Si": 1, "O_O_bonds": 1}, "structure_from_the_learned_potentials": {"cell_angstrom": [10.5, 10.5, 32.0], "elements": "Si O O Si O O Si O O O O O O O O O O O Si Si O Si O O O O Si Si O O Si O O Si Si O Si O Si Si O O O O Si Si O O O O O O O Si Si O O O Si Si Si O O Si O O O Si O O O Si O Hf Hf O Hf O O O Hf O O Hf O O O O O O Hf Hf Hf O O O O Hf O Hf Hf O O Hf Hf O O Hf O Hf Hf O Hf O Hf O Hf O O O O O Hf O O Hf O O O Hf O O O O O O O O O O O Hf O Hf O O O Tc O O Tc O Tc O O O O O Tc O O O O O O O O O Tc Tc Tc O O O O Tc O O O O", "tags": "110110010111001001101111011001000100010100000111100100100011011010001010111222122112212221121211222211121221122221121111221122121121211221221112111111111111111111111111111111111111", "positions_angstrom": [[3.8, 9.892, 11.295], [3.41, 6.793, 9.514], [6.627, 9.704, 5.193], [9.209, 0.537, 10.763], [7.161, 5.889, 12.029], [6.718, 4.893, 7.387], [4.509, 2.993, 8.1], [5.874, 2.966, 9.0], [7.6, 8.615, 7.485], [10.437, 0.388, 11.802], [4.683, 6.331, 11.706], [6.631, 9.427, 9.859], [5.556, 5.339, 5.05], [1.045, 4.351, 5.711], [3.99, 9.874, 9.689], [8.348, 3.036, 8.05], [1.243, 9.675, 5.324], [1.904, 6.13, 11.516], [0.514, 5.963, 10.702], [0.204, 8.68, 6.101], [3.292, 8.413, 11.674], [6.584, 9.76, 11.471], [2.692, 0.387, 11.909], [0.446, 7.326, 9.75], [4.457, 6.346, 7.17], [7.841, 0.311, 11.578], [3.298, 6.892, 11.123], [7.862, 9.688, 6.27], [9.864, 2.401, 6.014], [0.393, 4.469, 10.062], [4.021, 10.445, 8.21], [7.293, 3.114, 5.602], [2.915, 6.08, 5.077], [0.411, 2.921, 9.577], [3.371, 5.82, 8.232], [4.822, 3.277, 6.521], [7.117, 3.914, 8.631], [9.227, 9.546, 9.683], [1.555, 5.878, 5.966], [5.983, 6.851, 12.523], [3.652, 4.265, 8.65], [3.831, 10.454, 5.09], [1.917, 5.953, 7.548], [3.85, 1.557, 8.299], [6.113, 4.17, 6.048], [1.373, 0.624, 11.062], [7.781, 4.642, 9.897], [9.599, 6.043, 11.471], [5.203, 10.451, 11.87], [1.891, 1.73, 5.942], [5.171, 9.845, 7.228], [1.521, 2.099, 10.425], [8.015, 0.734, 6.759], [0.844, 2.901, 6.447], [8.14, 5.934, 10.78], [9.223, 9.119, 5.592], [2.683, 10.059, 7.374], [0.941, 3.118, 8.06], [0.308, 8.847, 9.279], [7.778, 8.631, 9.09], [2.395, 0.167, 5.888], [3.33, 5.458, 14.433], [1.711, 0.059, 15.771], [8.362, 2.306, 6.58], [1.28, 9.943, 9.913], [4.749, 7.971, 5.171], [0.517, 7.113, 5.709], [4.431, 6.442, 5.556], [7.988, 7.182, 9.716], [0.293, 8.938, 7.708], [9.583, 1.867, 9.89], [5.069, 9.499, 5.629], [9.561, 0.74, 15.819], [8.884, 0.54, 21.526], [6.235, 5.856, 22.846], [3.618, 9.222, 25.13], [4.735, 7.474, 25.419], [6.1, 0.471, 26.892], [9.858, 5.461, 21.281], [3.616, 5.727, 25.131], [4.733, 0.473, 25.417], [0.105, 7.523, 23.267], [3.095, 3.947, 19.839], [7.399, 9.216, 26.52], [3.618, 2.225, 25.129], [4.95, 2.565, 21.234], [8.868, 5.72, 25.131], [6.144, 2.217, 24.933], [8.543, 0.467, 26.942], [5.934, 9.521, 14.896], [6.502, 9.059, 22.774], [2.15, 9.221, 26.524], [8.817, 3.833, 21.469], [3.294, 3.974, 26.943], [10.381, 8.926, 16.994], [2.247, 4.195, 22.565], [8.543, 3.965, 26.941], [4.732, 3.975, 25.417], [8.548, 7.468, 26.948], [7.395, 2.216, 26.518], [4.082, 4.039, 18.008], [3.194, 0.25, 19.662], [3.128, 2.394, 17.722], [2.147, 2.223, 26.519], [6.786, 9.776, 19.522], [0.851, 3.973, 26.893], [8.869, 9.216, 25.13], [1.075, 9.341, 22.91], [2.228, 0.494, 23.189], [9.987, 7.468, 25.422], [9.983, 3.968, 25.418], [0.898, 9.212, 24.94], [7.398, 5.717, 26.52], [7.409, 4.045, 22.932], [3.632, 0.106, 21.623], [3.299, 7.475, 26.95], [1.078, 2.186, 22.805], [4.572, 5.45, 21.407], [10.232, 2.222, 21.259], [7.603, 5.602, 17.857], [6.146, 9.214, 24.936], [6.106, 7.468, 26.893], [2.134, 1.752, 19.261], [5.405, 9.596, 21.086], [6.101, 3.971, 26.891], [2.147, 5.723, 26.523], [8.571, 3.357, 19.347], [0.894, 2.217, 24.935], [2.488, 2.029, 21.329], [6.297, 2.16, 22.87], [6.145, 5.718, 24.935], [0.81, 3.626, 15.845], [0.896, 5.717, 24.937], [10.234, 3.891, 23.268], [7.565, 2.096, 21.284], [3.293, 0.474, 26.942], [8.867, 2.216, 25.127], [5.939, 1.1, 19.092], [0.856, 7.468, 26.898], [0.852, 0.473, 26.893], [10.215, 0.469, 23.19], [0.679, 5.696, 22.67], [5.046, 7.502, 23.316], [9.983, 0.467, 25.418], [7.923, 9.33, 21.125], [6.578, 8.345, 12.245], [1.595, 6.665, 20.982], [6.589, 5.945, 19.136], [6.752, 7.637, 19.435], [2.646, 5.239, 17.096], [1.726, 5.013, 15.576], [5.594, 7.316, 16.591], [7.323, 2.246, 18.726], [7.293, 4.538, 14.909], [7.095, 9.473, 17.507], [0.591, 0.916, 18.289], [4.822, 3.832, 23.312], [2.41, 4.427, 13.936], [6.667, 8.527, 16.054], [7.519, 0.405, 23.08], [8.035, 7.814, 15.368], [10.092, 7.458, 19.325], [6.009, 3.605, 18.742], [2.624, 8.905, 21.778], [7.606, 2.114, 17.101], [7.498, 7.298, 22.759], [5.684, 6.547, 14.081], [4.882, 5.885, 18.779], [3.804, 3.887, 21.574], [0.308, 0.031, 16.702], [5.659, 4.756, 14.666], [4.972, 4.104, 16.136], [0.203, 9.5, 20.977], [5.267, 3.761, 13.386], [7.118, 5.234, 20.681], [0.956, 8.044, 20.089], [0.682, 6.299, 15.35], [2.011, 8.438, 18.866], [4.944, 0.564, 23.229], [8.341, 0.658, 19.386]]}, "structure_after_r2SCAN": {"cell_angstrom": [10.5, 10.5, 32.0], "elements": "Si O O Si O O Si O O O O O O O O O O O Si Si O Si O O O O Si Si O O Si O O Si Si O Si O Si Si O O O O Si Si O O O O O O O Si Si O O O Si Si Si O O Si O O O Si O O O Si O Hf Hf O Hf O O O Hf O O Hf O O O O O O Hf Hf Hf O O O O Hf O Hf Hf O O Hf Hf O O Hf O Hf Hf O Hf O Hf O Hf O O O O O Hf O O Hf O O O Hf O O O O O O O O O O O Hf O Hf O O O Tc O O Tc O Tc O O O O O Tc O O O O O O O O O Tc Tc Tc O O O O Tc O O O O", "tags": "110110010111001001101111011001000100010100000111100100100011011010001010111222122112212221121211222211121221122221121111221122121121211221221112111111111111111111111111111111111111", "positions_angstrom": [[3.783, 9.885, 11.293], [3.454, 6.724, 9.557], [6.627, 9.704, 5.193], [9.201, 0.59, 10.785], [7.092, 5.873, 11.995], [6.718, 4.893, 7.387], [4.509, 2.993, 8.1], [5.879, 2.958, 8.978], [7.6, 8.615, 7.485], [10.44, 0.417, 11.797], [4.646, 6.414, 11.886], [6.629, 9.462, 9.833], [5.556, 5.339, 5.05], [1.045, 4.351, 5.711], [3.995, 9.874, 9.679], [8.348, 3.036, 8.05], [1.243, 9.675, 5.324], [1.892, 6.11, 11.533], [0.5, 5.991, 10.725], [0.204, 8.68, 6.101], [3.175, 8.435, 11.598], [6.59, 9.753, 11.467], [2.699, 0.419, 11.878], [0.464, 7.374, 9.786], [4.457, 6.346, 7.17], [7.823, 0.342, 11.551], [3.298, 6.878, 11.183], [7.862, 9.688, 6.27], [9.864, 2.401, 6.014], [0.381, 4.517, 10.023], [4.021, 10.445, 8.21], [7.293, 3.114, 5.602], [2.915, 6.08, 5.077], [0.407, 2.961, 9.59], [3.371, 5.82, 8.232], [4.822, 3.277, 6.521], [7.117, 3.914, 8.631], [9.225, 9.568, 9.671], [1.555, 5.878, 5.966], [6.019, 6.873, 12.672], [3.652, 4.265, 8.65], [3.831, 10.454, 5.09], [1.917, 5.953, 7.548], [3.85, 1.557, 8.299], [6.113, 4.17, 6.048], [1.371, 0.666, 11.058], [7.786, 4.664, 9.869], [9.574, 6.056, 11.461], [5.192, 10.408, 11.868], [1.891, 1.73, 5.942], [5.171, 9.845, 7.228], [1.52, 2.146, 10.431], [8.015, 0.734, 6.759], [0.844, 2.901, 6.447], [8.102, 5.95, 10.794], [9.223, 9.119, 5.592], [2.683, 10.059, 7.374], [0.941, 3.118, 8.06], [0.301, 8.882, 9.291], [7.778, 8.645, 9.102], [2.395, 0.167, 5.888], [3.568, 5.83, 14.952], [1.336, -0.086, 16.427], [8.362, 2.306, 6.58], [1.26, 10.014, 9.874], [4.749, 7.971, 5.171], [0.517, 7.113, 5.709], [4.431, 6.442, 5.556], [7.99, 7.195, 9.708], [0.293, 8.938, 7.708], [9.579, 1.914, 9.902], [5.069, 9.499, 5.629], [9.329, 1.023, 16.219], [8.332, 0.494, 22.285], [5.624, 5.827, 23.547], [3.05, 9.196, 25.83], [4.167, 7.448, 26.118], [5.532, 0.445, 27.591], [9.29, 5.432, 21.966], [3.048, 5.702, 25.83], [4.165, 0.447, 26.116], [-0.411, 7.518, 23.95], [2.729, 3.782, 20.264], [6.831, 9.19, 27.219], [3.05, 2.199, 25.828], [4.287, 2.294, 22.006], [8.3, 5.694, 25.83], [5.576, 2.191, 25.632], [7.975, 0.441, 27.641], [5.208, 9.508, 15.496], [5.884, 9.059, 23.483], [1.582, 9.195, 27.223], [8.266, 3.8, 22.246], [2.726, 3.949, 27.642], [9.705, 9.305, 17.796], [1.589, 4.142, 23.156], [7.975, 3.939, 27.64], [4.165, 3.95, 26.116], [7.98, 7.443, 27.647], [6.827, 2.19, 27.217], [3.857, 3.969, 18.583], [2.873, 0.273, 20.243], [3.0, 2.33, 18.125], [1.579, 2.197, 27.218], [6.178, 9.771, 20.246], [0.283, 3.948, 27.592], [8.302, 9.19, 25.83], [0.519, 9.368, 23.611], [1.679, 0.548, 23.849], [9.419, 7.442, 26.122], [9.415, 3.942, 26.117], [0.33, 9.186, 25.639], [6.83, 5.692, 27.219], [6.82, 4.005, 23.661], [3.065, 0.201, 22.26], [2.731, 7.45, 27.649], [0.55, 2.249, 23.454], [3.945, 5.412, 22.052], [9.591, 2.191, 22.052], [7.352, 5.608, 18.653], [5.578, 9.189, 25.635], [5.538, 7.443, 27.592], [1.937, 1.824, 19.735], [4.824, 9.592, 21.75], [5.533, 3.946, 27.59], [1.579, 5.698, 27.222], [8.166, 3.29, 20.08], [0.326, 2.191, 25.634], [1.815, 1.982, 21.849], [5.715, 2.128, 23.56], [5.577, 5.693, 25.634], [0.825, 3.79, 15.776], [0.328, 5.691, 25.636], [9.636, 3.893, 23.978], [6.984, 2.061, 21.963], [2.726, 0.449, 27.641], [8.299, 2.19, 25.826], [5.497, 1.105, 19.672], [0.288, 7.442, 27.597], [0.284, 0.447, 27.592], [9.643, 0.413, 23.928], [0.127, 5.67, 23.34], [4.437, 7.464, 23.996], [9.416, 0.442, 26.117], [7.301, 9.327, 21.844], [6.662, 8.346, 12.206], [1.042, 6.7, 21.675], [6.23, 5.941, 19.833], [6.356, 7.632, 20.134], [2.462, 5.204, 17.488], [1.809, 5.162, 15.85], [5.407, 6.936, 16.731], [6.967, 2.177, 19.414], [7.373, 5.238, 15.842], [6.154, 9.312, 18.131], [0.258, 1.272, 18.74], [4.272, 3.824, 24.006], [2.859, 4.662, 14.375], [6.118, 8.546, 16.544], [6.953, 0.392, 23.81], [7.691, 8.408, 15.945], [9.545, 7.481, 20.038], [5.686, 3.607, 19.425], [1.996, 8.996, 22.342], [7.298, 2.091, 17.789], [6.877, 7.277, 23.45], [5.899, 6.842, 14.227], [4.576, 5.905, 19.306], [3.298, 3.829, 22.207], [-0.094, 0.258, 17.272], [5.747, 5.208, 15.464], [4.978, 4.298, 16.745], [-0.427, 9.517, 21.704], [5.641, 4.189, 14.124], [6.569, 5.221, 21.422], [0.402, 8.09, 20.796], [0.846, 6.482, 15.513], [1.445, 8.515, 19.57], [4.396, 0.443, 23.936], [7.854, 0.576, 20.065]]}, "run_times": ["melt and quench of 2 cells with the learned potential PET-MAD, 64 runs (180 atoms): 2,883 to 8,793 s each on 4 vCPUs (AMD EPYC, Intel Xeon).", "r²SCAN relaxation, 114 runs (180 atoms): 167 to 1,161 s each on 16 vCPUs (AMD EPYC, Intel Xeon).", "HSE06 single point, 4 runs (180 atoms): 916 to 1,909 s each on 16 vCPUs (AMD EPYC, Intel Xeon).", "r²SCAN relaxation (180 atoms): 895 s on 16 vCPUs (AMD EPYC)."]}